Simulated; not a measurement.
{"formula": "Rh6IrPt5", "space_group": "Immm", "property": "plasma frequency and Fermi velocity", "method": {"name": "r²SCAN", "program": "The DFT code and BoltzTraP2 26.3.1", "known_error": "In our tests on 28 metals, its plasma frequencies missed the measured ones by 13% in the median and were mostly too high, most of all in the magnets Fe and FeSn, at 1.7 and 2.6 times the measured."}, "caution": "Some of these results are doubtful; see the notes after them.", "values": {"plasma_frequency_eV": null, "rms_fermi_velocity_1e5_m_per_s": null, "resistivity_times_mean_free_path_1e-16_ohm_m2": null}, "structure": {"cell": {"a": 3.856, "b": 7.728, "c": 11.598}, "sites": [["Rh", "4g", 0, 0.2458, 0], ["Rh", "8l", 0, 0.2517, 0.3349], ["Ir", "2b", 0, 0.5, 0.5], ["Pt", "2c", 0.5, 0.5, 0], ["Pt", "4i", 0, 0, 0.165], ["Pt", "4j", 0.5, 0, 0.3338]], "relaxed_in": "r²SCAN", "starting_structure": "a calculated one from the Alexandria database"}, "ground_state": {"method": "r²SCAN", "program": "dft", "energy_above_hull_meV_per_atom": 16, "magnetic_order": "none"}, "notes_on_the_results": {"notes": ["The sums over the Fermi surface are at 300 K, without spin–orbit coupling. The plasma frequency is Drude's, unscreened. All electrons are taken to have one mean free path λ, which isn't calculated. Correlations that make electrons heavier are left out. The figures below failed a check, so they are only a guide, and aren't given as values.", "The plasma frequency is 6.44 eV along a, 6.43 along c and 6.22 along b, with a root mean square of 6.36. The root-mean-square velocity is 3.81 × 10⁵ m/s. On their own k-mesh, these sums have 1.54 states per eV and atom at the Fermi level.", "The resistivity times λ is 4.84 × 10⁻¹⁶ Ω m² along a, 5.05 along c and 5.33 along b, with a harmonic mean of 5.07.", "These figures aren't quite converged: between the two densest k-meshes that were used, the lowest, the middle and the highest plasma frequency differ by 0.22, 0.26 and 0.21 eV, and their root mean square by 4%.", "These figures fail our check of the slopes at some points, where the interpolated ones are about 7% too shallow."]}, "run_times": {"this_property": ["r²SCAN single point with band energies, 29 runs (12 atoms, 288 k-points): from 6 s (bands at 77 k-points) to 77 s (bands at 800 k-points) on 16 vCPUs, summing to 17 min.", "BoltzTraP2, band interpolation and Boltzmann transport, 4 runs (12 atoms, 14 bands): from 8 s (77 irreducible k-points) to 22 s (1,319 irreducible k-points) on 4 vCPUs (AMD EPYC), summing to 51 s.", "BoltzTraP2, band interpolation and Boltzmann transport, 2 runs (12 atoms, 14 bands): 49 s (3,789 irreducible k-points) and 6.9 min (11,197 irreducible k-points) on 32 vCPUs.", "Together these used 8.7 vCPU-hours."]}}